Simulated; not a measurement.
{"formula": "Mn3Rh4Cu", "space_group": "Pmmm", "property": "relaxed structure and formation energy", "method": {"name": "r²SCAN", "program": "dft", "known_error": "On magnetic metals in our tests, it missed measured formation enthalpies by 0.08 eV per atom and volumes by 2% on average. Its competing phases and elements may have used any of our builds. Put on one zero, their energies agreed within 0.13 meV per atom in nine of ten, but about one magnetic run in fifty ended in another state."}, "notes": ["A learned potential took the relaxation's first steps, and DFT finished it. No distortion of lower symmetry was looked for, except any that an order of spins or orbitals brings, so the crystal may be unstable against one.", "The hull is built from a list of measured and predicted phases of these elements, in the same method. Most of those were relaxed by a learned potential and then loosely by DFT, which in a few left the potential's cell as it was.", "In our tests the cohesive energies of 22 transition metals missed by 0.4 eV per atom on average, and a compound carries its elements' errors in proportion.", "The states at the Fermi level are averaged over about 0.1 eV.", "A label such as Mn1 counts that element's sites, in the structure's order.", "The formation energy is relative to antiferromagnetic δ-Mn (lower in r²SCAN than its usual form), fcc Rh and fcc Cu.", "Our list of phases has no other structure of this formula, so none was compared.", "r²SCAN can give a metal moments that are too large, or that the real one lacks, and can choose the wrong order.", "r²SCAN's large moments on Mn made several metals' volumes over 5% too large in our tests."], "structure": {"cell": {"a": 3.054, "b": 4.206, "c": 8.446}, "sites": [["Mn", "1a", 0, 0, 0], ["Mn", "2r", 0, 0.5, 0.2531], ["Rh", "1f", 0.5, 0.5, 0], ["Rh", "1h", 0.5, 0.5, 0.5], ["Rh", "2s", 0.5, 0, 0.2523], ["Cu", "1c", 0, 0, 0.5]], "relaxed_in": "r²SCAN", "before_relaxation": {"source": "a calculated one from the Alexandria database", "space_group": "Pmmm", "cell": {"a": 3.078, "b": 4.231, "c": 8.443}, "sites": [["Mn", "1a", 0, 0, 0], ["Mn", "2r", 0, 0.5, 0.2567], ["Rh", "1f", 0.5, 0.5, 0], ["Rh", "1h", 0.5, 0.5, 0.5], ["Rh", "2s", 0.5, 0, 0.2469], ["Cu", "1c", 0, 0, 0.5]]}}, "values": {"formation_energy_eV_per_atom": -0.29, "energy_above_hull_meV_per_atom": 29, "cohesive_energy_eV_per_atom": 4.71, "band_gap_eV": 0.0, "states_at_fermi_level_per_eV_per_atom": 1.02, "unenhanced_sommerfeld_coefficient_mJ_per_K2_per_mol_of_atoms": 2.4, "density_g_per_cm3": 9.8, "volume_Å3_per_atom": 13.56, "magnetic_order": "antiferromagnetic", "kind_of_order_is_decided_in_this_method": true, "net_moment_μB_per_formula_unit": 0.0, "dimensions_of_bonding": 3, "is_polar": false, "nearest_neighbours_Å": {"Mn–Rh": 2.58, "Rh–Cu": 2.59}, "neighbours": {"Mn1": "8 Rh (4 at 2.60 and 4 at 2.62 Å) and 6 Mn (4 at 3.00 and 2 at 3.05 Å)", "Mn2": "8 Rh (2 at 2.58, 4 at 2.60 and 2 at 2.63 Å), 2 Cu at 2.96 Å and 4 Mn (2 at 3.00 and 2 at 3.05 Å)", "Rh1": "8 Mn (4 at 2.60 and 4 at 2.63 Å) and 6 Rh (4 at 2.99 and 2 at 3.05 Å)", "Rh2": "4 Mn at 2.58 Å, 4 Cu at 2.60 Å and 6 Rh (4 at 2.97 and 2 at 3.05 Å)", "Rh3": "2 Cu at 2.59 Å, 6 Mn (4 at 2.60 and 2 at 2.62 Å) and 6 Rh (2 at 2.97, 2 at 2.99 and 2 at 3.05 Å)", "Cu": "8 Rh (4 at 2.59 and 4 at 2.60 Å), 4 Mn at 2.96 Å and 2 Cu at 3.05 Å"}, "lowest_mixture_of_other_formulas": [{"formula": "MnRh", "space_group": "Pm-3m", "share_of_atoms": 0.708, "formation_energy_eV_per_atom": -0.42, "structure_is_from": "the Materials Project"}, {"formula": "MnRh7", "space_group": "Fm-3m", "share_of_atoms": 0.167, "formation_energy_eV_per_atom": -0.129, "structure_is_by_analogy": true}, {"formula": "Cu", "share_of_atoms": 0.125}], "energy_above_that_mixture_meV_per_atom": 29}, "run_times": {"relaxation_and_ground_state": ["The learned potential PET-OMat, first guess at the structure, which DFT may not use (8 atoms): 7 s on 4 vCPUs (Intel Xeon).", "r²SCAN single point, 8 runs (8 atoms, spin-polarised): from 12 s (80 k-points) to 28 s (288 k-points, light settings) on 4 vCPUs (Intel Xeon), summing to 3.0 min.", "r²SCAN single point, 17 runs (spin-polarised): from 5 s (16 atoms, 168 k-points, light settings) to 34 s (16 atoms, 384 k-points) on 16 vCPUs, summing to 4.7 min.", "r²SCAN relaxation, 5 runs (spin-polarised): from 13 s (8 atoms, 378 k-points, 5 steps) to 74 s (16 atoms, 384 k-points, 6 steps) on 16 vCPUs, summing to 3.7 min.", "r²SCAN single point with band energies (16 atoms, 384 k-points, bands at 212 k-points, spin-polarised): 86 s on 16 vCPUs (Intel Xeon).", "Together these used 2.8 vCPU-hours."]}}